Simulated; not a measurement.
{"formula": "(NH4)2SiF6", "space_group": "P6_3mc", "property": "Bader charges", "method": {"name": "r²SCAN+rVV10, with Bader's analysis of the density", "program": "our DFT code", "known_error": "In our tests on over 100 crystals, our DFT code's and VASP's mean charges of an element differed by 0.01 e in the median, and by about 0.3 e at most, in perchlorates, where our DFT code's match a calculation with all the electrons."}, "notes": ["A Bader charge is not an oxidation state: in a salt it's usually smaller, and in an alloy it also counts how the atoms share the space.", "Our own script averages the atoms' charges, and gives any maximum of the density on a bond between two like atoms of a non-metal or metalloid to those atoms.", "The remaining notes are on the crystal's structure and ground state.", "In a crystal of molecules, the gap in r²SCAN+rVV10 was typically 35 to 45% narrower than by G₀W₀ in our tests."], "values": {"mean_charges_e": {"N": -1.13, "H": 0.51, "Si": 3.41, "F": -0.87}, "mean_basin_volumes_Å3": {"N": 13.1, "H": 2.4, "Si": 2.3, "F": 13.7}}, "structure": {"cell": {"a": 5.723, "c": 9.148}, "sites": [["N", "2a", 0, 0, 0], ["N", "2b", "1/3", "2/3", 0.2238], ["H", "2a", 0, 0, 0.3884], ["H", "2b", "1/3", "2/3", 0.3352], ["H", "6c", 0.0974, 0.9026, 0.5366], ["H", "6c", 0.4302, 0.5698, 0.1862], ["Si", "2b", "1/3", "2/3", 0.8499], ["F", "6c", 0.1931, 0.8069, 0.7424], ["F", "6c", 0.4734, 0.5266, 0.9563]], "relaxed_in": "r²SCAN+rVV10", "starting_structure": "a measured one from the Crystallography Open Database"}, "ground_state": {"method": "r²SCAN+rVV10", "program": "our DFT code", "energy_above_hull_meV_per_atom": 0, "magnetic_order": "none"}, "notes_on_the_results": {"notes": ["The remaining notes are on the crystal's structure and ground state.", "Its volume ends 10% smaller than in the measured structure from which it began. The calculation leaves out thermal and zero-point expansion."]}, "run_times": {"this_property": ["Our DFT code, r²SCAN+rVV10 single point with Bader charges (34 atoms, 196 k-points): 13 s on 16 vCPUs (AMD EPYC)."]}}